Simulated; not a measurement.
{"formula": "Na2TlLaBr6", "space_group": "R3", "property": "effective masses", "method": {"name": "r²SCAN+rVV10 without spin–orbit coupling or phonons, as the bare bands' conductivity masses, averaged over each edge's carriers at 300 K", "program": "The DFT code and BoltzTraP2 26.3.1"}, "notes": ["A carrier's mass is the harmonic mean over directions.", "The distance to the next band is the least at one k-point, among the states within 0.1 eV of the edge.", "A density-of-states mass gives the effective density of states at 300 K, and can lie under the conductivity mass where a band isn't parabolic.", "Spin–orbit coupling on its heavy atoms can change the masses markedly.", "Values are capped at 50 mₑ. A heavier mass is only rough, and the interpolation's noise can make it far too light.", "Coordinates of k are in the reciprocal axes of the conventional cell.", "The remaining notes are on the crystal's structure and ground state.", "Without spin–orbit coupling, the gap in r²SCAN+rVV10 of a halide of Tl or Pb is typically about 10% too narrow.", "With spin–orbit coupling a gap in r²SCAN+rVV10 is usually too narrow, so it needn't be nearer the real one than the gap without."], "caution": "Some of these results are doubtful; see the notes after them.", "values": {"electron_mass_mₑ": "over 50", "electron_masses_by_direction_mₑ": {"in the ab plane": "over 50", "along c": "over 50"}, "electron_density_of_states_mass_mₑ": 42, "effective_density_of_conduction_states_at_300_K_per_cm3": 6.9e+21, "conduction_bottom_at": "zone-boundary point k = (0.5, 0, 0.5)", "distance_to_the_next_conduction_band_eV": 0.02, "hole_mass_mₑ": 4.1, "hole_masses_by_direction_mₑ": {"in the ab plane": 3.0, "along c": 14}, "hole_density_of_states_mass_mₑ": 6.4, "effective_density_of_valence_states_at_300_K_per_cm3": 4e+20, "valence_top_at": "zone-boundary point k = (0, 0, 1.5)", "distance_to_the_next_valence_band_eV": 0.61}, "structure": {"cell": {"a": 7.569, "c": 20.279}, "sites": [["Na", "3a", 0, 0, 0], ["Na", "3a", 0, 0, 0.4873], ["Tl", "3a", 0, 0, 0.2029], ["La", "3a", 0, 0, 0.6834], ["Br", "9b", 0.0119, 0.3494, 0.7518], ["Br", "9b", 0.0138, 0.6046, 0.2537]], "relaxed_in": "r²SCAN+rVV10", "starting_structure": "a calculated one from the Alexandria database"}, "ground_state": {"method": "r²SCAN+rVV10", "program": "dft", "energy_above_hull_meV_per_atom": 65, "magnetic_order": "none"}, "notes_on_the_results": {"notes": ["The conduction band comes within 0.02 eV of its bottom at the zone-boundary point k = (0, 0, 1.5) too.", "Electrons, whose edge lies at the zone-boundary point k = (0.5, 0, 0.5): 590 mₑ in the ab plane and 720 along c, with a harmonic mean of 630. Their band comes within 0.02 eV of that edge at the zone-boundary point k = (0, 0, 1.5), where the gap counts as direct. Their density-of-states mass, with all bands and valleys, is 42.4 mₑ. At the edge's own wavevector, the next band lies 0.06 eV higher. Among the states within 0.1 eV of the edge, that vertical distance falls to about 0.02 eV.", "HSE06 puts the conduction bottom near k = (0.25, 0.25, 0), so the electrons' masses may differ from these."], "on_the_method": {"known_error": "We have no test on bands as narrow as its electrons' and holes', whose masses depend strongly on the functional, and whose real carriers often hop as small polarons."}}, "run_times": {"this_property": ["r²SCAN+rVV10 single point with band energies (10 atoms, 3×3×3 k-mesh, bands at 35 k-points): 21 s on 4 vCPUs (Intel Xeon).", "r²SCAN+rVV10 single point with band energies, 3 runs (10 atoms, 3×3×3 k-mesh): from 19 s (bands at 255 k-points) to 24 s (bands at 320 k-points) on 16 vCPUs, summing to 62 s.", "BoltzTraP2, band interpolation and Boltzmann transport (10 atoms, 8 bands, 250 irreducible k-points): 6 s on 4 vCPUs (AMD EPYC).", "Together these used 18 vCPU-minutes."]}}